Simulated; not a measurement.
{"formula": "Ru6Cu3Sb8", "space_group": "P-3m1", "property": "relaxed structure and formation energy", "method": {"name": "r²SCAN", "program": "dft", "known_error": "On compounds other than oxides and halides in our tests, it missed measured formation enthalpies by 0.06 eV per atom and volumes by 1.6% on average. Its competing phases and elements may have used any of our builds. Put on one zero, their energies agreed within 0.13 meV per atom in nine of ten, but about one magnetic run in fifty ended in another state."}, "notes": ["A learned potential took the relaxation's first steps, and DFT finished it. No distortion of lower symmetry was looked for, except any that an order of spins or orbitals brings, so the crystal may be unstable against one.", "The values with spin–orbit coupling rest on a further run, with no atom moved and the spins started along c. All the others leave it out.", "The hull is built from a list of measured and predicted phases of these elements, in the same method. Most of those were relaxed by a learned potential and then loosely by DFT, which in a few left the potential's cell as it was.", "In our tests the cohesive energies of 22 transition metals missed by 0.4 eV per atom on average, and a compound carries its elements' errors in proportion.", "The states at the Fermi level are averaged over about 0.1 eV.", "A label such as Ru1 counts that element's sites, in the structure's order.", "The formation energy is relative to hcp Ru, fcc Cu and rhombohedral Sb.", "Our list of phases has no other structure of this formula, so none was compared."], "caution": "Some of these results are doubtful; see the notes after them.", "structure": {"cell": {"a": 8.238, "c": 5.406}, "sites": [["Ru", "1a", 0, 0, 0], ["Ru", "2d", "1/3", "2/3", 0.1951], ["Ru", "3f", 0.5, 0, 0.5], ["Cu", "3e", 0.5, 0, 0], ["Sb", "2d", "1/3", "2/3", 0.7233], ["Sb", "6i", 0.154, 0.846, 0.2746]], "relaxed_in": "r²SCAN", "before_relaxation": {"source": "a calculated one from the Open Quantum Materials Database", "space_group": "P-3m1", "cell": {"a": 8.286, "c": 5.439}, "sites": [["Ru", "1a", 0, 0, 0], ["Ru", "2d", "1/3", "2/3", 0.1963], ["Ru", "3f", 0.5, 0, 0.5], ["Cu", "3e", 0.5, 0, 0], ["Sb", "2d", "1/3", "2/3", 0.7238], ["Sb", "6i", 0.1533, 0.8467, 0.2751]]}}, "values": {"formation_energy_eV_per_atom": -0.171, "energy_above_hull_meV_per_atom": 31, "cohesive_energy_eV_per_atom": 4.28, "band_gap_eV": 0.0, "states_at_fermi_level_per_eV_per_atom": 0.47, "unenhanced_sommerfeld_coefficient_mJ_per_K2_per_mol_of_atoms": 1.11, "density_g_per_cm3": 9.26, "volume_Å3_per_atom": 18.69, "magnetic_order": "ferromagnetic", "kind_of_order_is_decided_in_this_method": false, "net_moment_μB_per_formula_unit": 0.49, "formation_energy_with_spin_orbit_eV_per_atom": -0.166, "band_gap_with_spin_orbit_eV": 0.0, "states_at_fermi_level_with_spin_orbit_per_eV_per_atom": 0.49, "dimensions_of_bonding": 3, "is_polar": false, "nearest_neighbours_Å": {"Ru–Sb": 2.55, "Ru–Cu": 2.6}, "neighbours": {"Ru1": "6 Sb at 2.65 Å [octahedron]", "Ru2": "5 Sb (1 at 2.55, 3 at 2.60 and 1 at 2.86 Å), 3 Cu at 2.60 Å and 3 Ru at 2.89 Å", "Ru3": "6 Sb (2 at 2.67 and 4 at 2.76 Å), 2 Cu at 2.70 Å and 2 Ru at 2.89 Å", "Cu": "4 Ru (2 at 2.60 and 2 at 2.70 Å) and 6 Sb (2 at 2.81 and 4 at 2.89 Å)", "Sb1": "5 Ru (1 at 2.55, 3 at 2.67 and 1 at 2.86 Å) and 3 Cu at 2.81 Å", "Sb2": "4 Ru (1 at 2.60, 1 at 2.65 and 2 at 2.76 Å) and 2 Cu at 2.89 Å"}, "shortest_distances_of_other_pairs_Å": {"Sb–Sb": 3.28}, "lowest_mixture_of_other_formulas": [{"formula": "RuSb2", "space_group": "Pnnm", "share_of_atoms": 0.706, "formation_energy_eV_per_atom": -0.286, "structure_is_from": "the Materials Project"}, {"formula": "Cu", "share_of_atoms": 0.176}, {"formula": "Ru", "share_of_atoms": 0.118}], "energy_above_that_mixture_meV_per_atom": 31}, "notes_on_the_results": {"notes": ["The magnetic order is undecided, since the lowest states are too close to rank with confidence. DFT often gives a metal weak moments that the real one lacks, so this one's may not be real."]}, "run_times": {"relaxation_and_ground_state": ["The learned potential PET-MAD, first guess at the structure, which DFT may not use (17 atoms): 13 s on 4 vCPUs (AMD EPYC).", "r²SCAN single point, 2 runs (17 atoms): 24 s (36 k-points, spin-polarised) and 24 s (144 k-points, light settings) on 4 vCPUs (Intel Xeon).", "r²SCAN single point, 9 runs: from 13 s (17 atoms, 288 k-points) to 8.4 min (34 atoms, 72 k-points, spin-polarised, light settings) on 16 vCPUs, summing to 14 min.", "r²SCAN relaxation (17 atoms, 175 k-points, spin-polarised, 5 steps): 27 s on 16 vCPUs (AMD EPYC).", "r²SCAN single point with band energies (17 atoms, 288 k-points, bands at 105 k-points, spin-polarised): 64 s on 16 vCPUs (Intel Xeon).", "r²SCAN single point with density of states (17 atoms, 72 k-points, 576-point k-mesh for the density of states, spin-polarised): 48 s on 16 vCPUs (Intel Xeon).", "r²SCAN+SOC single point with density of states (17 atoms, 72 k-points, 576-point k-mesh for the density of states): 60 s on 16 vCPUs (AMD EPYC).", "Together these used 4.7 vCPU-hours."]}}